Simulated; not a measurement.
{"formula": "YCu2Al2", "space_group": "I4/mmm", "property": "electric field gradients and quadrupole couplings", "method": {"name": "r²SCAN", "program": "dft", "known_error": "In our tests on 74 crystals, 83 quadrupole couplings of various elements lay typically 10% from the measured ones, and within 25% four times in five, though small ones can be far off."}, "notes": ["The gradients are for atoms at rest. Vzz is the tensor's principal value of largest size. A coupling is the size of eQVzz/h, for the isotope's tabulated quadrupole moment Q (Stone, IAEA, INDC(NDS)-0833, 2021)."], "caution": "Some of these results are doubtful; see the notes after them.", "values": {"sites": {"Y": {"Vzz_1e21_V_per_m2": 4.55, "asymmetry": 0.0}, "Cu": {"Vzz_1e21_V_per_m2": -0.37, "asymmetry": 0.0, "Vzz_axis": "along c (towards a neighbouring Cu)", "isotope": "63Cu", "quadrupole_coupling_size_MHz": 1.95, "highest_NQR_line_MHz": 0.973}, "Al": {"Vzz_1e21_V_per_m2": -0.85, "asymmetry": 0.0, "isotope": "27Al", "quadrupole_coupling_size_MHz": 3.0, "highest_NQR_line_MHz": 0.901}}}, "structure": {"cell": {"a": 4.032, "c": 10.496}, "sites": [["Y", "2a", 0, 0, 0], ["Cu", "4e", 0, 0, 0.386], ["Al", "4d", 0, 0.5, 0.25]], "relaxed_in": "r²SCAN", "starting_structure": "a calculated one from the Alexandria database"}, "ground_state": {"method": "r²SCAN", "program": "dft", "energy_above_hull_meV_per_atom": 24, "magnetic_order": "none"}, "notes_on_the_results": {"notes": ["At Cu, a coarser mesh of k-points changes the gradient by 11%.", "By Löwdin's projections, Cu's d orbitals hold 9.70 electrons, and dxy + dx²−y² − (dxz + dyz)/2 − dz² is −0.02, with z along the axis of Vzz. These counts move charge from anions to cations, so they compare only between sites with like neighbours, and to about 0.03 electron. A positive imbalance makes Vzz more positive, but uneven p orbitals, which aren't counted, often outweigh it.", "At Y and Al, a coarser mesh of k-points may change the gradient by up to a quarter, or by 0.04 × 10²¹ V/m² where it is small."]}, "run_times": {"this_property": ["r²SCAN single point with electric field gradients, 2 runs (5 atoms): 11 s (2,304 k-points) and 18 s (4,608 k-points) on 4 vCPUs (AMD EPYC).", "r²SCAN single point (5 atoms, 972 k-points): 10 s on 4 vCPUs (AMD EPYC).", "Together these used 2.6 vCPU-minutes."]}}